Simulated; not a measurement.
{"formula": "Cs4IrO4", "space_group": "C2/m", "property": "refractive index and optical absorption", "method": {"name": "r²SCAN by independent particles, moved to HSE06's gap, without excitons, local fields, phonons or spin–orbit coupling", "program": "our DFT code", "known_error": "We have no test on magnets, and in our tests on 54 other crystals with direct gaps over 1.2 eV, it missed the refractive index measured below the gap by 3% on average."}, "notes": ["Spin–orbit coupling, which is left out, may change the gap and this spectrum.", "The onsets share the error of HSE06's gap. In our one test on a magnet of a 4d or 5d metal HSE06's gap was about 2 eV wider than the measured one, and in 44 magnetic insulators of 3d metals it missed by 0.7 eV on average.", "The remaining notes are on the crystal's structure and ground state.", "The magnetic orders were compared without spin–orbit coupling, which is strong on Ir, and can change which is lowest.", "r²SCAN can choose the wrong magnetic order, or give one to a crystal that really has none."], "caution": "Some of these results are doubtful; see the notes after them.", "structure": {"cell": {"a": 10.432, "b": 6.727, "c": 6.739, "beta": 109.06}, "sites": [["Cs", "4i", 0.1907, 0, 0.5872], ["Cs", "4i", 0.3843, 0, 0.1559], ["Ir", "2a", 0, 0, 0], ["O", "8j", 0.108, 0.2014, 0.1797]], "relaxed_in": "r²SCAN", "starting_structure": "a calculated one from the Materials Project"}, "values": {"refractive_index_at_long_wavelengths": 1.94, "electronic_permittivity": 3.77, "refractive_index_at_589_nm": 2.05, "refractive_index_at_589_nm_by_polarisation": {"at 31° from a": 1.86, "along b": 2.11, "at 50° from c": 2.15}, "birefringence_at_long_wavelengths": 0.222, "birefringence_at_589_nm": 0.288, "abbe_number": null, "onset_of_direct_absorption_at_1_per_μm_eV": 2.31, "onset_above_band_gap_eV": 0.04, "onset_of_direct_absorption_at_10_per_μm_eV": 3.88, "direct_absorption_at_589_nm_per_μm": 0, "efficiency_of_an_ideal_solar_cell_0.5_μm_thick_by_direct_absorption_percent": 8.7}, "ground_state": {"method": "r²SCAN", "program": "our DFT code", "energy_above_hull_meV_per_atom": 0, "magnetic_order": "antiferromagnetic"}, "notes_on_the_results": {"notes": ["Every transition is moved up by 1.27 eV, which makes the least direct gap 2.28 eV, as in HSE06. That is also its band gap, to within 0.02 eV.", "The transition across r²SCAN's least direct gap is forbidden or nearly so: its Kane energy 2|p|²/m is under 0.01 eV. No transition at that point up to 3.0 eV higher has a mean Kane energy of 1 eV.", "The polarisations' onsets lie close together: their spread, from where one reaches 1 per μm to where all do, is 0.05 eV.", "Up to 9 eV, the mean ε₂, smoothed, has 6 peaks, of which the lowest in energy and the most prominent are 0.41 at 2.4 eV, 3.8 at 4.1 eV, 4.9 at 4.5 eV and 2.6 at 7.3 eV.", "The mean index doesn't rise from 656 nm to 486, where it is 2.02 and 2.00, so it has no Abbe number.", "Sunlight (AM1.5G) offers 9.5 mA/cm² above the band gap of 2.26 eV, of which a film 500 nm thick on a mirror, with no reflection at its front, absorbs 4.8. With only the radiative loss of a perfect absorber with that gap, a film's efficiency would be 8.7%. That is as uncertain as the absorption near the edge.", "The shift exceeds the gap that it corrects, so the strength of the absorption near the edge is uncertain. Where that absorption is strong, the index is uncertain too, even at long wavelengths. In a magnet one shift for all transitions is crude, and those within an ion's own shell, which colour many such crystals, are missing. If p, d or f levels of Ir form a band edge, spin–orbit coupling mixes them, which can brighten a weak or forbidden transition, though not one that parity forbids.", "The remaining notes are on the crystal's structure and ground state.", "An estimate puts this formula's other structure higher. It rests on a stored DFT result in VASP's r²SCAN, shifted by a fit to the scale of our DFT code's r²SCAN. Only the shift depends on a structure that a learned potential relaxed.", "Without a U, the gap in r²SCAN of a compound with moments on an open d shell can be several times too narrow."]}, "run_times": {"this_property": ["Our DFT code, HSE06 single point with band energies (18 atoms, 18 k-points, bands at 6 k-points, spin-polarised): 41 s on 16 vCPUs (AMD EPYC).", "Our DFT code, r²SCAN single point with independent-particle optics, 2 runs (18 atoms, 90 k-points, spin-polarised): 27 s (1 k-point for the optics, 37 empty bands) and 10 min (92 empty bands) on 16 vCPUs (AMD EPYC).", "Together these used 3.1 vCPU-hours."]}}